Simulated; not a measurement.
{"formula": "BaRhO3", "space_group": "P6_3/mmc", "property": "magnetic moments under pressure", "method": {"name": "r²SCAN, from cells of slightly less and more volume with the shape and atoms relaxed, at 0 K", "program": "dft", "known_error": "In our tests of r²SCAN on three strongly magnetic metals, the net moment's fall with pressure was within 12% of the measured one in two of them, but three times too small in YFe₂, and in 29 crystals whose d ln m/d ln V was 1 or more, another meta-GGA found no magnetic order in half, and typically differed by a factor of two in the rest."}, "notes": ["The remaining notes are on the crystal's structure and ground state.", "A real form can lie above another if it is made at high pressure or temperature. DFT can also misrank two forms, as r²SCAN puts rutile above anatase, and hcp Co above bcc.", "Without a U, r²SCAN can turn an insulating oxide or halide with moments into a metal.", "r²SCAN can give a metal moments that are too large, or that the real one lacks, and can choose the wrong order."], "caution": "The crystal's structure or ground state is in some doubt; see the notes after the results.", "structure": {"cell": {"a": 5.747, "c": 9.636}, "sites": [["Ba", "2a", 0, 0, 0], ["Ba", "2c", "1/3", "2/3", 0.25], ["Rh", "4f", "1/3", "2/3", 0.6138], ["O", "6g", 0.5, 0, 0], ["O", "6h", 0.8177, 0.6354, 0.25]], "relaxed_in": "r²SCAN", "starting_structure": "a measured one from the Crystallography Open Database"}, "values": {"log_moment_slope_with_log_volume": 0.09, "hydrostatic_bulk_modulus_GPa": 121}, "ground_state": {"method": "r²SCAN", "program": "dft", "energy_above_hull_meV_per_atom": 15, "magnetic_order": "ferromagnetic"}, "notes_on_the_results": {"notes": ["With 2% less and more volume (steps of 0.02 in ln V), and the shape and atoms relaxed, in the same magnetic order, the pressure changes by +2.53 and −2.32 GPa, which is a bulk modulus of 121 GPa. Each 1% of volume changes a by 0.36% and c by 0.28%.", "The integral of the spin density's size, which is 0.21 μB per atom, changes by −0.20% when squeezed and by +0.14% when stretched, so d ln m/d ln V is 0.09. The net moment doesn't change.", "The remaining notes are on the crystal's structure and ground state.", "The crystal lies 15 meV per atom above another structure of this formula, one from our own calculations in space group Pnma.", "The Rh ions lie on a symmetry axis and, by a rough count from the net moment, may have their d level partly filled. Uniform strains that split it led to no clearly lower state, but no run started from a Jahn–Teller distortion that alternates from ion to ion. So r²SCAN could have missed a gap that needs such a distortion, or an order of the orbitals or charges.", "The ground state leaves out spin–orbit coupling, which is strong on Rh, and can change or remove the moments, and with them the order and any gap."]}, "run_times": {"this_property": ["r²SCAN relaxation in a fixed cell, 5 runs (20 atoms, 405 k-points, spin-polarised): from 26 s (2 steps) to 37 s (4 steps) on 16 vCPUs (AMD EPYC), summing to 2.5 min."]}}